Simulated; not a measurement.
{"formula": "Ba2RuPtP", "space_group": "P4/nmm", "property": "Bader charges", "method": {"name": "r²SCAN+rVV10, with Bader's analysis of the density", "program": "our DFT code", "known_error": "In our tests on over 100 crystals, our DFT code's and VASP's mean charges of an element differed by 0.01 e in the median, and by about 0.3 e at most, in perchlorates, where our DFT code's match a calculation with all the electrons."}, "notes": ["Sites are numbered by element in the order of the structure's list, and are given only where an element's atoms differ by 0.05 e or more.", "A Bader charge is not an oxidation state: in a salt it's usually smaller, and in an alloy it also counts how the atoms share the space.", "Our own script averages the atoms' charges, and gives any maximum of the density on a bond between two like atoms of a non-metal or metalloid to those atoms.", "Electrons between the atoms, as in an electride, count as an atom's unless the density has a maximum there.", "The values leave out spin–orbit coupling."], "values": {"mean_charges_e": {"Ba": 1.19, "Ru": -0.16, "Pt": -1.47, "P": -0.75}, "charges_of_unlike_sites_e": {"Ba1": 1.22, "Ba2": 1.15}, "mean_basin_volumes_Å3": {"Ba": 28.6, "Ru": 17.4, "Pt": 37.4, "P": 23.6}}, "structure": {"origin_choice": 2, "cell": {"a": 4.197, "c": 15.404}, "sites": [["Ba", "2c", 0.25, 0.25, 0.1754], ["Ba", "2c", 0.25, 0.25, 0.5906], ["Ru", "2a", 0.75, 0.25, 0], ["Pt", "2c", 0.25, 0.25, 0.3759], ["P", "2c", 0.25, 0.25, 0.9285]], "relaxed_in": "r²SCAN+rVV10", "starting_structure": "a calculated one from the Alexandria database"}, "ground_state": {"method": "r²SCAN+rVV10", "program": "our DFT code", "energy_above_hull_meV_per_atom": 78, "magnetic_order": "none"}, "run_times": {"this_property": ["Our DFT code, r²SCAN+rVV10 single point with Bader charges (10 atoms, 324 k-points): 44 s on 4 vCPUs (Intel Xeon)."]}}